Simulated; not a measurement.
{"formula": "La6ScSe8", "space_group": "Fm-3m", "property": "relaxed structure and formation energy", "method": {"name": "r²SCAN+rVV10", "program": "dft"}, "notes": ["A learned potential took the relaxation's first steps, and DFT finished it. No distortion of lower symmetry was looked for, except any that an order of spins or orbitals brings, so the crystal may be unstable against one.", "The hull is built from a list of measured and predicted phases of these elements, in the same method. Most of those were relaxed by a learned potential and then loosely by DFT, which in a few left the potential's cell as it was.", "In our tests the cohesive energies of 22 transition metals missed by 0.4 eV per atom on average, and a compound carries its elements' errors in proportion.", "The states at the Fermi level are averaged over about 0.1 eV.", "A label such as Se1 counts that element's sites, in the structure's order.", "The formation energy is relative to double hcp La, hcp Sc (ferromagnetic in r²SCAN+rVV10, unlike the real metal; the moments lower that metal by about 40 meV per Sc atom) and trigonal Se.", "Our list of phases has no other structure of this formula, so none was compared."], "structure": {"cell": {"a": 12.044}, "sites": [["La", "24d", 0, 0.25, 0.25], ["Sc", "4a", 0, 0, 0], ["Se", "8c", 0.25, 0.25, 0.25], ["Se", "24e", 0.2333, 0, 0]], "relaxed_in": "r²SCAN+rVV10", "before_relaxation": {"source": "a guess, made by putting other elements into a known structure and scaling its cell", "space_group": "Fm-3m", "cell": {"a": 12.073}, "sites": [["La", "24d", 0, 0.25, 0.25], ["Sc", "4a", 0, 0, 0], ["Se", "8c", 0.25, 0.25, 0.25], ["Se", "24e", 0.2416, 0, 0]]}}, "values": {"formation_energy_eV_per_atom": -2.22, "energy_above_hull_meV_per_atom": 30, "cohesive_energy_eV_per_atom": 5.63, "band_gap_eV": 0.0, "states_at_fermi_level_per_eV_per_atom": 0.5, "unenhanced_sommerfeld_coefficient_mJ_per_K2_per_mol_of_atoms": 1.18, "density_g_per_cm3": 5.74, "volume_Å3_per_atom": 29.12, "magnetic_order": "none", "dimensions_of_bonding": 3, "is_polar": false, "nearest_neighbours_Å": {"Sc–Se": 2.81, "La–Se": 3.01}, "neighbours": {"La": "6 Se (2 at 3.01 and 4 at 3.02 Å) [LaSe₆ octahedron, angles 82 to 98°]", "Sc": "6 Se at 2.81 Å [ScSe₆ octahedron]", "Se1": "6 La at 3.01 Å", "Se2": "1 Sc at 2.81 Å and 4 La at 3.02 Å"}, "lowest_mixture_of_other_formulas": [{"formula": "LaSe", "space_group": "Fm-3m", "share_of_atoms": 0.622, "formation_energy_eV_per_atom": -2.274, "structure_is_from": "the Materials Project"}, {"formula": "La3ScSe6", "space_group": "Pnnm", "share_of_atoms": 0.296, "formation_energy_eV_per_atom": -2.281, "structure_is_by_analogy": true}, {"formula": "Sc5Se6", "space_group": "C2/m", "share_of_atoms": 0.082, "formation_energy_eV_per_atom": -1.963, "structure_is_from": "Alexandria"}], "energy_above_that_mixture_meV_per_atom": 30}, "notes_on_the_results": {"notes": ["Through its 6 Se, La shares edges with 8 La and 2 Sc, and corners with 6 La (La–Se–La 172 to 180°). Through its 6 Se, Sc shares edges with 12 La.", "No lower state came from starting with parallel spins."], "on_the_method": {"known_error": "On compounds with a large volume per atom in our tests, it missed measured formation enthalpies by 0.06 eV per atom and volumes by 1.7% on average. Its competing phases and elements may have used any of our builds. Put on one zero, their energies agreed within 0.13 meV per atom in nine of ten, but about one magnetic run in fifty ended in another state."}}, "run_times": {"relaxation_and_ground_state": ["The learned potential PET-MAD, first guess at the structure, which DFT may not use (15 atoms): 12 s on 4 vCPUs (AMD EPYC).", "r²SCAN+rVV10 single point, 5 runs (15 atoms): from 8 s (4×4×4 k-mesh, light settings) to 24 s (3×3×3 k-mesh, spin-polarised) on 4 vCPUs (AMD EPYC), summing to 78 s.", "r²SCAN+rVV10 relaxation (15 atoms, 5×5×5 k-mesh, 4 steps): 9 s on 16 vCPUs (AMD EPYC).", "r²SCAN+rVV10 single point with band energies (15 atoms, 5×5×5 k-mesh, bands at 29 k-points): 10 s on 16 vCPUs (Intel Xeon).", "Together these used 11 vCPU-minutes."]}}